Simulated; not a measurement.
{"formula": "Hf4Ir7Ga6", "space_group": "Im-3m", "property": "electric field gradients and quadrupole couplings", "method": {"name": "r²SCAN", "program": "dft", "known_error": "These runs use's own PAW data, which differ from the ground state's."}, "notes": ["The gradients are for atoms at rest. Vzz is the tensor's principal value of largest size. A coupling is the size of eQVzz/h, for the isotope's tabulated quadrupole moment Q (Stone, IAEA, INDC(NDS)-0833, 2021). A site's number counts its element's sites in the structure's order.", "Spin–orbit coupling is left out, which can move the gradients at and beside Hf and Ir. In our tests it moved some heavy elements' by next to nothing, and Bi's in Bi₂Se₃ by over half."], "caution": "Some of these results are doubtful; see the notes after them.", "structure": {"cell": {"a": 8.147}, "sites": [["Hf", "8c", 0.25, 0.25, 0.25], ["Ir", "2a", 0, 0, 0], ["Ir", "12d", 0.25, 0, 0.5], ["Ga", "12e", 0.3068, 0, 0]], "relaxed_in": "r²SCAN", "starting_structure": "a calculated one from the Alexandria database"}, "values": {"sites": {"Hf": {"Vzz_1e21_V_per_m2": 39.2, "asymmetry": 0.0, "isotope": "177Hf", "quadrupole_coupling_size_MHz": 3193, "highest_NQR_line_MHz": 684}, "Ir1": {"Vzz_1e21_V_per_m2": 0.0}, "Ir2": {"Vzz_1e21_V_per_m2": 8.69, "asymmetry": 0.0, "Vzz_axis": "along ⟨100⟩", "isotope": "191Ir", "quadrupole_coupling_size_MHz": 172, "highest_NQR_line_MHz": 85.8}, "Ga": {"Vzz_1e21_V_per_m2": -3.29, "asymmetry": 0.0, "isotope": "69Ga", "quadrupole_coupling_size_MHz": 13.6, "highest_NQR_line_MHz": 6.79}}}, "ground_state": {"method": "r²SCAN", "program": "dft", "energy_above_hull_meV_per_atom": 48, "magnetic_order": "none"}, "notes_on_the_results": {"notes": ["By Löwdin's projections in the DFT code, Ir2's d orbitals hold 7.98 electrons, and dxy + dx²−y² − (dxz + dyz)/2 − dz² is +0.13, with z along the axis of Vzz. These counts move charge from anions to cations, so they compare only between sites with like neighbours, and to about 0.03 electron. A positive imbalance makes Vzz more positive, but uneven p orbitals, which aren't counted, often outweigh it.", "The gradient at Ir2 is less sure than the known error says.", "At Hf and Ga, a coarser mesh of k-points may change the gradient by up to a quarter, or by 0.04 × 10²¹ V/m² where it is small."]}, "run_times": {"this_property": ["r²SCAN single point with electric field gradients (17 atoms, 9×9×9 k-mesh): 51 s on 4 vCPUs (Intel Xeon).", "r²SCAN single point with electric field gradients on a coarser k-mesh as a check (17 atoms, 7×7×7 k-mesh): 48 s on 4 vCPUs (Intel Xeon).", "r²SCAN single point (17 atoms, 7×7×7 k-mesh): 53 s on 4 vCPUs (Intel Xeon).", "Together these used 10 vCPU-minutes."]}}